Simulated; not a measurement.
{"formula": "PtGe", "space_group": "Pnma", "property": "phonon-limited electrical resistivity", "method": {"name": "Harmonic phonons and their coupling to the electrons by linear response in PBEsol, with spin–orbit coupling, and then the Boltzmann equation, whose result our own script scales to the converged plasma energy", "program": "dft", "known_error": "In our tests on 16 heavy metals it gave 0.6 to 1.3 times the measured resistivities, and typically 0.85 times."}, "notes": ["The mesh of phonons stands for a supercell 11 Å wide. The electrons' smearing of 0.4 eV, with which the phonons were calculated, can hide a weak charge-density wave. For the sums over the Fermi surface, the phonons and their coupling were interpolated onto a much denser mesh.", "The resistivity that is given without an axis is the inverse of the conductivity's mean over directions, the mean free path is a mean too, and the plasma energy a root mean square.", "In our tests on 19 superconductors, which were without spin–orbit coupling, λ in PBEsol missed the value inferred from experiment by a factor of 1.4 on average.", "It's in PBEsol since the DFT code's linear response in r²SCAN doesn't take spin–orbit coupling."], "caution": "Some of these results are doubtful; see the notes after them.", "structure": {"cell": {"a": 5.777, "b": 3.712, "c": 6.125}, "sites": [["Pt", "4c", 0.003, 0.25, 0.1935], ["Ge", "4c", 0.3131, 0.25, 0.9129]], "relaxed_in": "r²SCAN", "starting_structure": "a measured one from the Crystallography Open Database"}, "values": {"resistivity_300K_microohm_cm": 27, "resistivity_by_axis_300K_microohm_cm": {"a": 32, "b": 22, "c": 27}, "resistivity_rise_300K_percent_per_K": 0.35, "resistivity_77K_microohm_cm": 5.4, "resistivity_of_8nm_wire_along_best_of_three_axes_300K_microohm_cm": 42, "current_weighted_mean_free_path_300K_nm": 7.9, "drude_lifetime_300K_fs": 11, "electronic_thermal_conductivity_by_wiedemann_franz_300K_W_per_m_K": 28, "plasma_energy_eV": 4.1, "plasma_energy_by_axis_eV": {"a": 4.0, "b": 4.4, "c": 3.9}, "root_mean_square_fermi_speed_1e6_m_per_s": 0.63, "states_of_both_spins_at_fermi_level_per_eV_per_atom": 0.26, "electron_phonon_coupling_lambda": 0.35, "transport_electron_phonon_coupling": 0.38, "phonon_energy_below_which_half_of_the_transport_coupling_lies_meV": 10, "phonon_energy_below_which_half_of_the_resistivity_at_77K_lies_meV": 9.4}, "ground_state": {"method": "r²SCAN", "program": "dft", "energy_above_hull_meV_per_atom": 0, "magnetic_order": "none"}, "notes_on_the_results": {"notes": ["The values aren't for the structure given, but for the one to which it relaxes again in PBEsol without spin–orbit coupling, where its volume is 1.5% smaller.", "In μΩ cm, the resistivity is 1207 times the transport coupling, λ_tr, over the square of the plasma energy in eV, times 0.98 for how fully 300 K excites the phonons, and times 0.99 for the rest: the current favours the states that scatter least, and the bands change within kT of the Fermi level. The rise with temperature and the value at 77 K are by Ziman's formula, which at 77 K lay 10 to 80% above the full Boltzmann equation in our tests.", "The wire is a square one along b, the best of three directions at right angles, whose walls scatter every electron diffusely. Wires in other directions may differ: in our two tests on cubic metals, they gave up to 7% more in NiAl, and about twice as much in ReO₃.", "The mean free path isn't scaled to the converged plasma energy, and its convergence with the mesh for the Fermi surface wasn't checked. With an eighth of the points on the mesh for the Fermi surface, the resistivity comes out 3% higher, and changes by up to 4% along single directions, and the wire's differs by 4%. The full mesh's density of states is within 3% of the converged one. The phonons' own mesh wasn't refined. At q = (0, 0, 0.5), q = (0, 0.5, 0), q = (0, 0.5, 0.5), q = (0.5, 0, 0.5), q = (0.5, 0.5, 0) and q = (0.5, 0.5, 0.5) in the reciprocal axes of the cell that is given, where a distortion would double the primitive cell, the phonons are merely interpolated, so an instability there could be missed."]}, "run_times": {"this_property": ["PBEsol single point, 2 runs (8 atoms): 5 s (72 k-points) and 16 s (672 k-points) on 4 vCPUs (AMD EPYC).", "PBEsol relaxation (8 atoms, 300 k-points, 5 steps): 15 s on 4 vCPUs (AMD EPYC).", "PBEsol+SOC DFPT electron–phonon coupling with its ground state, Boltzmann resistivity and Eliashberg equations (8 atoms, 324 k-points, 12-point q-mesh, 6,144-point fine k- and q-mesh): 3.3 h on 60 vCPUs (Intel Xeon).", "Together these used 197 vCPU-hours."]}}